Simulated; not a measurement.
{"formula": "CsTl2AgCl4", "space_group": "Cmcm", "property": "lattice thermal conductivity", "of": {"temperature_K": 300}, "method": {"name": "harmonic phonons by finite displacements in r²SCAN+rVV10", "program": "Our DFT code for the forces and phonopy 4.13 for the interpolation, with our own scripts for the force constants and sums", "known_error": "In our tests of r²SCAN, 11 of 136 crystals with a measured structure had an imaginary mode, and in 7 crystals whose lowest mode was at 20i to 73i cm⁻¹, VASP's lay within 9 cm⁻¹ of it."}, "notes": ["Wavevectors q are in the reciprocal axes of the conventional cell. After ≡ comes the shortest equivalent one.", "The vibrations are calculated without spin–orbit coupling, which can shift them with such heavy atoms.", "The remaining notes are on the crystal's structure and ground state.", "r²SCAN+rVV10 puts Cu's and Ag's filled d levels too high, so such a compound's gap is typically 1 to 2 eV too narrow, and can close."], "caution": "Some of these results are doubtful; see the notes after them.", "values": {"conductivity_W_per_m_K": null}, "structure": {"cell": {"a": 4.392, "b": 15.262, "c": 15.427}, "sites": [["Cs", "4c", 0, 0.1063, 0.25], ["Tl", "8f", 0, 0.3672, 0.0507], ["Ag", "4c", 0, 0.8403, 0.25], ["Cl", "4a", 0, 0, 0], ["Cl", "4c", 0, 0.4314, 0.25], ["Cl", "8f", 0, 0.2723, 0.6252]], "relaxed_in": "r²SCAN+rVV10", "starting_structure": "a calculated one from the Alexandria database"}, "ground_state": {"method": "r²SCAN+rVV10", "program": "our DFT code", "energy_above_hull_meV_per_atom": 39, "magnetic_order": "none"}, "notes_on_the_results": {"notes": ["No conductivity was calculated, since the Boltzmann equation needs every phonon to be real.", "There are imaginary modes at 6 of the 6 wavevectors that were calculated. The lowest calculated mode is 39i cm⁻¹ at the zone-boundary point q = (1, 0, 0) ≡ (0, 1, 0). It has 75% of its kinetic energy on Cl and 21% on Cs, and moves the atoms mostly along c. Cl moves furthest. So the crystal would distort at 0 K, unless zero-point motion prevents it. Heat can make such a structure stable, which harmonic phonons can't show."]}, "run_times": {"this_property": ["Our DFT code, r²SCAN+rVV10 single point (16 atoms, 40 k-points): 39 s on 4 vCPUs (Intel Xeon).", "Our DFT code, r²SCAN+rVV10 single point, 70 runs: from 6 s (16 atoms, 40 k-points) to 82 s (32 atoms, 20 k-points) on 16 vCPUs, summing to 31 min.", "Our DFT code, r²SCAN DFPT permittivity and Born charges with their ground state (16 atoms, 24 k-points, further k-points of its own for the field's response): 37 s on 16 vCPUs (Intel Xeon).", "phonopy, phonon spectrum and thermal properties from given force constants (16 atoms): 4 s on 4 vCPUs (AMD EPYC).", "phonopy, phonon density of states from given force constants (16 atoms): 2 s on 4 vCPUs (AMD EPYC).", "Together these used 8.5 vCPU-hours."]}}